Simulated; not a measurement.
{"formula": "La5PtSe4", "space_group": "I4/mmm", "property": "phonon-limited electrical resistivity", "method": {"name": "Harmonic phonons and their coupling to the electrons by linear response in PBEsol, with spin–orbit coupling, and then the Boltzmann equation, whose result our own script scales to the converged plasma energy", "program": "dft", "known_error": "In our tests on 16 heavy metals it gave 0.6 to 1.3 times the measured resistivities, and typically 0.85 times."}, "notes": ["The mesh of phonons stands for a supercell 13 Å wide. The electrons' smearing of 0.4 eV, with which the phonons were calculated, can hide a weak charge-density wave. For the sums over the Fermi surface, the phonons and their coupling were interpolated onto a much denser mesh.", "The resistivity that is given without an axis is the inverse of the conductivity's mean over directions, the mean free path is a mean too, and the plasma energy a root mean square.", "In our tests on 19 superconductors, which were without spin–orbit coupling, λ in PBEsol missed the value inferred from experiment by a factor of 1.4 on average.", "It's in PBEsol since we don't run r²SCAN's linear response with spin–orbit coupling."], "caution": "Some of these results are doubtful; see the notes after them.", "values": {"resistivity_300K_microohm_cm": 47, "resistivity_by_axis_300K_microohm_cm": {"a": 39, "c": 76}, "resistivity_rise_300K_percent_per_K": 0.35, "resistivity_77K_microohm_cm": 9.5, "resistivity_of_8nm_wire_along_best_of_three_axes_300K_microohm_cm": 59, "current_weighted_mean_free_path_300K_nm": 6.1, "drude_lifetime_300K_fs": 11, "electronic_thermal_conductivity_by_wiedemann_franz_300K_W_per_m_K": 16, "plasma_energy_eV": 3.0, "plasma_energy_by_axis_eV": {"a": 3.4, "c": 2.3}, "root_mean_square_fermi_speed_1e6_m_per_s": 0.43, "states_of_both_spins_at_fermi_level_per_eV_per_atom": 0.53, "electron_phonon_coupling_lambda": 0.32, "transport_electron_phonon_coupling": 0.35, "phonon_energy_below_which_half_of_the_transport_coupling_lies_meV": 11, "phonon_energy_below_which_half_of_the_resistivity_at_77K_lies_meV": 9.8}, "structure": {"cell": {"a": 4.299, "c": 30.331}, "sites": [["La", "2a", 0, 0, 0], ["La", "4e", 0, 0, 0.2018], ["La", "4e", 0, 0, 0.4025], ["Pt", "2b", 0, 0, 0.5], ["Se", "4e", 0, 0, 0.1012], ["Se", "4e", 0, 0, 0.3023]], "relaxed_in": "r²SCAN+rVV10", "starting_structure": "a calculated one from the Alexandria database"}, "ground_state": {"method": "r²SCAN+rVV10", "program": "dft", "energy_above_hull_meV_per_atom": 26, "magnetic_order": "none"}, "notes_on_the_results": {"notes": ["The values aren't for the structure given, but for the one to which it relaxes again in PBEsol without dispersion forces or spin–orbit coupling, where its volume is 3.0% smaller.", "The density of states is averaged over much less than 0.1 eV, and a mean over that range differs from it.", "In μΩ cm, the resistivity is 1207 times the transport coupling, λ_tr, over the square of the plasma energy in eV, times 0.98 for how fully 300 K excites the phonons, and times 1.05 for the rest: the current favours the states that scatter least, and the bands change within kT of the Fermi level. The rise with temperature and the value at 77 K are by Ziman's formula, which at 77 K lay 10 to 80% above the full Boltzmann equation in our tests.", "The wire is a square one along a, the best of three directions at right angles, whose walls scatter every electron diffusely. Wires in other directions may differ: in our two tests on cubic metals, they gave up to 7% more in NiAl, and about twice as much in ReO₃.", "The mean free path isn't scaled to the converged plasma energy, and its convergence with the mesh for the Fermi surface wasn't checked. With an eighth of the points on the mesh for the Fermi surface, the resistivity comes out 1% lower, and the wire's differs by under 1%. The full mesh's density of states is within 3% of the converged one. The phonons' own mesh wasn't refined. The phonons were calculated directly at none of the wavevectors that would double the primitive cell, so an instability there could be missed."]}, "run_times": {"this_property": ["PBEsol single point, 2 runs (10 atoms): 10 s (49 k-points) and 22 s (324 k-points) on 4 vCPUs (Intel Xeon).", "PBEsol relaxation (10 atoms, 144 k-points, 5 steps): 25 s on 4 vCPUs (Intel Xeon).", "PBEsol+SOC DFPT electron–phonon coupling with its ground state, Boltzmann resistivity and Eliashberg equations (10 atoms, 243 k-points, 9-point q-mesh, 4,608-point fine k- and q-mesh): 2.2 h on 60 vCPUs (Intel Xeon).", "Together these used 131 vCPU-hours."]}}